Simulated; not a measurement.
{"formula": "Ba3Nb5O15", "space_group": "P4/mbm", "property": "vacancy", "of": {"defect": "O vacancy", "site": ["O", "2d", 0, 0.5, 0], "charge": 0}, "method": {"name": "r²SCAN supercell, relaxed in a fixed cell", "program": "dft", "known_error": "In 25 pure metals the vacancy's energy was 0.3 eV from the measured one on average and up to 1.1 eV off, and O's in twelve oxides 0.8 eV and up to 1.9; no alloy or metallic compound was checked, and of magnetic compounds only two oxides, whose O vacancies were 0.3 and 0.9 eV too high."}, "notes": ["It is in a supercell of 138 atoms that repeats every 12.0 Å.", "In the compound the chemical potential of O is at most its element's, and wherever it is lower, the vacancy costs less by as much.", "An element's sites are numbered in the order in which the structure lists them."], "caution": "The crystal's structure or ground state is in some doubt; see the notes after the results.", "structure": {"cell": {"a": 12.642, "c": 3.987}, "sites": [["Ba", "2a", 0, 0, 0], ["Ba", "4g", 0.1688, 0.6688, 0], ["Nb", "2c", 0, 0.5, 0.5], ["Nb", "8j", 0.0772, 0.2132, 0.5], ["O", "2d", 0, 0.5, 0], ["O", "4h", 0.2804, 0.7804, 0.5], ["O", "8i", 0.0779, 0.2087, 0], ["O", "8j", 0.0071, 0.6565, 0.5], ["O", "8j", 0.0686, 0.86, 0.5]], "relaxed_in": "r²SCAN", "starting_structure": "a calculated one from the Materials Project"}, "values": {"formation_energy_with_its_atom_put_in_its_element_eV": 5.36, "the_same_with_no_atom_moved_eV": 6.72, "element_as": "O₂ molecules", "change_of_net_moment_muB": 0.0}, "ground_state": {"method": "r²SCAN", "program": "dft", "energy_above_hull_meV_per_atom": 1, "magnetic_order": "none"}, "notes_on_the_results": {"notes": ["Of the sites that DFT relaxed, the cheapest is O1.", "Relaxing moves the nearest atoms: 2 Nb by 0.17 Å outwards on average.", "A learned potential (PET-OMat) gave DFT its first guesses. It finds the crystal itself ready to distort, which may be its own error, so it didn't look for other minima, and one may be lower. Also relaxed: O5, 0.14 eV higher (its largest move is Ba's 0.32 Å); O3, 0.40 eV higher (its largest move is O's 0.30 Å); O4, 0.59 eV higher (its largest move is O's 0.44 Å). Part of that comparison is only on the relaxation's coarser k-points. A further site was relaxed only with that potential, which puts O2 higher, though it can misrank them.", "The remaining notes are on the crystal's structure and ground state.", "The ground state's Fermi level lies about 0.5 eV above a gap of about 2.3 eV, with 2 electrons between them for every 46 atoms. A functional without exact exchange, or a high symmetry, can spread out a carrier that the real crystal traps."]}, "run_times": {"this_property": ["Choice of a supercell: 1 s on 16 vCPUs (Intel Xeon).", "The learned potential PET-OMat, relaxations of a supercell with a vacancy (137 atoms, 5 defect positions): 2.2 min on 16 vCPUs (Intel Xeon).", "r²SCAN relaxation in a fixed cell, 7 runs (3×3×3 k-mesh): from 99 s (138 atoms, 5 steps) to 9.8 min (137 atoms, 12 steps) on 16 vCPUs (AMD EPYC), summing to 41 min.", "r²SCAN single point, 20 runs: from 19 s (46 atoms, 81 k-points) to 11 min (137 atoms, 5×5×5 k-mesh) on 16 vCPUs (AMD EPYC), summing to 1.7 h.", "Together these used 39 vCPU-hours.", "Its runs, timed or not, include those on the perfect crystal, but not any shared ones behind its element's energy."]}}